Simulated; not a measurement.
{"formula": "LiSn2As2", "space_group": "R-3m", "property": "sound speeds, the Debye temperature, and rough estimates of the thermal conductivity", "method": {"name": "Christoffel's equation for sound, starting from the crystal as relaxed in optB88-vdW", "program": "VASP 6.6.1", "run_in": "optB88-vdW", "by_quantity": ["Debye temperature, longitudinal speed of sound, transverse speed of sound: optB88-vdW, from the elastic constants"], "in_general": "The elastic constants, from strained cells in the ground state's own method, give the speeds and the Debye temperature. Cahill's model gives the conductivity of a glass, and Slack's formula a rough one for the crystal, with no scattering calculated and the anharmonicity guessed from Poisson's ratio. In our test on 51 measured crystals, with r²SCAN's elastic constants, Slack's was typically off by a factor of 2.6, either way. The ground state's own program gives the stresses. Our own scripts fit the elastic constants to them, and apply the published formulas.", "caveats": ["The real crystal has Sn in place of some of this Li. This is the ideal LiSn₂As₂."]}, "values": {"longitudinal_sound_speed_of_a_polycrystal_in_km/s": 3.32, "shear_sound_speed_of_a_polycrystal_in_km/s": 1.81, "Debye_mean_of_the_sound_speeds_in_km/s": 1.95, "highest_sound_speed_in_any_direction_in_km/s": 3.99, "lowest_sound_speed_in_any_direction_in_km/s": 1.36, "acoustic_impedance_of_a_polycrystal_in_MRayl": 18.0, "Debye_temperature_from_the_elastic_constants_in_K": 201, "least_lattice_thermal_conductivity_at_300_K_by_Cahill's_model_in_W/(m_K)": 0.45, "lattice_thermal_conductivity_at_300_K_by_Slack's_formula_in_W/(m_K)": null}, "structure": {"cell": {"a": 4.043, "c": 25.561}, "sites": [["Li", "3a", 0, 0, 0], ["Sn", "6c", 0, 0, 0.2154], ["As", "6c", 0, 0, 0.396]], "relaxed_in": "optB88-vdW", "starting_structure": "a calculated one, made by putting other elements into a structure from the Materials Project or the Crystallography Open Database and relaxing it with the learned potential PET-OMat"}, "notes_on_the_results": {"notes": ["Sound, from the elastic constants by VASP's optB88-vdW: in a polycrystal 3.32 km/s lengthwise and 1.81 in shear, from a bulk modulus of 36.3 GPa, a shear modulus of 17.8 GPa and a density of 5.43 g/cm³. Its acoustic impedance is 18.0 MRayl.", "The three waves' speeds in km/s are 3.98, 2.30 and 1.36 along a; 2.87, 1.40 and 1.40 along c. Over all directions they range from 1.36 to 3.99.", "Debye temperature: 201 K, from a mean speed of 1.95 km/s, which is over the single crystal's directions and weights the slowest waves most.", "Cahill's model gives 0.45 W/(m K) at 300 K for the conductivity that its lattice would have as a glass, which is roughly the least that it could have.", "In optB88-vdW it is a metal, whose electrons carry and scatter heat, so Slack's estimate is left out."]}, "run_times": {"this_calculation": ["The learned potential PET-OMat, finite-difference Hessian to precondition DFT's relaxation, 4 runs (5 atoms): 9 to 10 s each on 4 vCPUs (AMD EPYC), summing to 37 s.", "VASP, optB88-vdW relaxation in a fixed cell for the elastic constants, 4 runs (5 atoms, 17×17×17 k-mesh): from 36 min (3 steps) to 3.6 h (4 steps) on 16 vCPUs, summing to 8.3 h.", "Together these used 133 vCPU-hours."]}}